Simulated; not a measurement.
{"formula": "Ra2CuAmO6", "space_group": "I4/mmm", "property": "electric field gradients and quadrupole couplings", "method": {"name": "r²SCAN+U (U = 3 eV on Cu)", "program": "dft", "known_error": "In our tests on 74 crystals, none a known magnet or with a U, 83 quadrupole couplings lay typically 10% from the measured ones, but small ones can be far off, and in four salts with nearly degenerate d orbitals Fe's Mössbauer splittings were mostly 1.6 to 3 times too large."}, "notes": ["The gradients are for atoms at rest. Vzz is the tensor's principal value of largest size. A coupling is the size of eQVzz/h, for the isotope's tabulated quadrupole moment Q (Stone, IAEA, INDC(NDS)-0833, 2021). A site's number counts its element's sites in the structure's order.", "Spin–orbit coupling is left out, which can move the gradients at and beside Am. In our tests it moved some heavy elements' by next to nothing, and Bi's in Bi₂Se₃ by over half.", "We haven't compared a gradient at Ra with measurement, so the known error doesn't cover it.", "The remaining notes are on the crystal's structure and ground state.", "Nearly all the compounds of Am and Ra from which the hull is built are copies of like elements' compounds, so a missing competing phase is likelier than usual.", "A partly filled 5f shell has several states in r²SCAN, and a calculation can end in one that is up to 0.1 eV per atom above the lowest, with another gap and another ranking of the magnetic orders. In our tests against measurement, r²SCAN bound trivalent americium too weakly, by about 0.8 eV for each Am atom, and tetravalent by 0.4. So it can make americium divalent where it really isn't.", "The ground state's moments on americium are the spins alone, without the orbital moments that spin–orbit coupling brings. In trivalent americium, the usual kind, the orbital moment cancels the spin, so americium may really have no moment.", "r²SCAN puts the filled 5f levels of americium too high and the empty ones too low, so the real gap may be much wider than r²SCAN's, as it was by 1.5 to 2 eV in our tests of three dioxides.", "r²SCAN+U can choose the wrong magnetic order, or give one to a crystal that really has none."], "caution": "The crystal's structure or ground state is in some doubt; see the notes after the results.", "structure": {"cell": {"a": 5.811, "c": 9.029}, "sites": [["Ra", "4d", 0, 0.5, 0.25], ["Cu", "2a", 0, 0, 0], ["Am", "2b", 0, 0, 0.5], ["O", "4e", 0, 0, 0.2818], ["O", "8h", 0.2406, 0.2406, 0]], "relaxed_in": "r²SCAN+U (U = 3 eV on Cu)", "starting_structure": "a guess, made by putting other elements into another crystal's structure, with its cell estimated from like compounds, by learned potentials and a fit to DFT's volumes"}, "values": {"sites": {"Ra": {"Vzz_1e21_V_per_m2": -5.29, "asymmetry": 0.14}, "Cu": {"Vzz_1e21_V_per_m2": -14.0, "asymmetry": 0.03, "Vzz_axis": "along c", "isotope": "63Cu", "quadrupole_coupling_size_MHz": 74.5, "highest_NQR_line_MHz": 37.2}, "Am": {"Vzz_1e21_V_per_m2": null}, "O1": {"Vzz_1e21_V_per_m2": 5.51, "asymmetry": 0.7, "isotope": "17O", "quadrupole_coupling_size_MHz": 3.41, "highest_NQR_line_MHz": 0.948}, "O2": {"Vzz_1e21_V_per_m2": 9.27, "asymmetry": 0.12, "isotope": "17O", "quadrupole_coupling_size_MHz": 5.74, "highest_NQR_line_MHz": 1.72}}}, "ground_state": {"method": "r²SCAN+U", "program": "dft", "energy_above_hull_meV_per_atom": 0, "magnetic_order": "antiferromagnetic"}, "notes_on_the_results": {"notes": ["In 10²¹ V/m², Vzz comes out as +22.4 (asymmetry 0.16) at Am. That isn't given as a value, since the f shell may be partly filled, and this calculation can't be relied on for which of its orbitals are filled.", "By Löwdin's projections, Cu's d orbitals hold 9.27 electrons, and dxy + dx²−y² − (dxz + dyz)/2 − dz² is −0.61, with z along the axis of Vzz. These counts move charge from anions to cations, so they compare only between sites with like neighbours, and to about 0.03 electron. A positive imbalance makes Vzz more positive, but uneven p orbitals, which aren't counted, often outweigh it.", "The gradients are those of the magnetic state, whose order, uneven filling of the orbitals or slight distortion can give a site a gradient or an asymmetry that the structure's symmetry forbids. Where it makes a site's atoms differ, the largest is given. Vzz runs from +8.58 to +9.27 at O2. An NQR line leaves out the hyperfine field of that order, which would split it.", "The remaining notes are on the crystal's structure and ground state.", "A distortion to a lower symmetry strains the crystal by up to 0.4% and shifts atoms by up to 0.04 Å, which is averaged out in the structure that is given.", "The electrons with a U may settle in several states, and this is the lowest that a search found in this cell."]}, "run_times": {"this_property": ["r²SCAN+U single point with electric field gradients (20 atoms, 144 k-points, spin-polarised): 41 s on 16 vCPUs (Intel Xeon).", "r²SCAN+U single point (20 atoms, 144 k-points, spin-polarised): 71 s on 16 vCPUs (Intel Xeon).", "Together these used 30 vCPU-minutes."]}}